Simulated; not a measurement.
{"formula": "C12H11NO6", "space_group": "P-1", "property": "effective masses", "method": {"name": "r²SCAN+rVV10 without spin–orbit coupling or phonons, as the bare bands' conductivity masses, averaged over each edge's carriers at 300 K", "program": "The DFT code and BoltzTraP2 26.3.1"}, "notes": ["A carrier's mass is the harmonic mean over directions.", "The distance to the next band is the least at one k-point, among the states within 0.1 eV of the edge.", "A density-of-states mass gives the effective density of states at 300 K, and can lie under the conductivity mass where a band isn't parabolic.", "Values are capped at 50 mₑ. A heavier mass is only rough, and the interpolation's noise can make it far too light.", "The remaining notes are on the crystal's structure and ground state.", "In a crystal of molecules, the gap in r²SCAN+rVV10 was typically 35 to 45% narrower than by G₀W₀ in our tests."], "structure": {"cell": {"a": 7.671, "b": 7.648, "c": 10.717, "alpha": 88.02, "beta": 85.86, "gamma": 63.14}, "sites": [["C", "2i", 0.0454, 0.2109, 0.0076], ["C", "2i", 0.0533, 0.1559, 0.8826], ["C", "2i", 0.0967, 0.7374, 0.1936], ["C", "2i", 0.1029, 0.2131, 0.2994], ["C", "2i", 0.1191, 0.6218, 0.9457], ["C", "2i", 0.1527, 0.7502, 0.5497], ["C", "2i", 0.2135, 0.0887, 0.0772], ["C", "2i", 0.2432, 0.0824, 0.1998], ["C", "2i", 0.2555, 0.5716, 0.1447], ["C", "2i", 0.2691, 0.5117, 0.022], ["C", "2i", 0.3784, 0.2114, 0.5856], ["C", "2i", 0.4332, 0.9302, 0.2407], ["H", "2i", 0.0925, 0.6726, 0.4976], ["H", "2i", 0.0911, 0.7795, 0.2894], ["H", "2i", 0.1291, 0.5709, 0.8511], ["H", "2i", 0.1796, 0.027, 0.8461], ["H", "2i", 0.1761, 0.8577, 0.4914], ["H", "2i", 0.2765, 0.1476, 0.5882], ["H", "2i", 0.2896, 0.6472, 0.588], ["H", "2i", 0.3359, 0.9803, 0.0207], ["H", "2i", 0.3156, 0.3446, 0.641], ["H", "2i", 0.3925, 0.3794, 0.9875], ["H", "2i", 0.4143, 0.2394, 0.4895], ["O", "2i", 0.0157, 0.8596, 0.6518], ["O", "2i", 0.1019, 0.3631, 0.3331], ["O", "2i", 0.4135, 0.5288, 0.326], ["O", "2i", 0.4347, 0.1821, 0.8291], ["O", "2i", 0.4405, 0.9295, 0.365], ["O", "2i", 0.4708, 0.7109, 0.8065], ["N", "2i", 0.41, 0.4551, 0.2267]], "relaxed_in": "r²SCAN+rVV10", "starting_structure": "a measured one from the Crystallography Open Database"}, "values": {"electron_mass_mₑ": 10, "electron_masses_by_direction_mₑ": {"at 8° from the normal to the bc plane": 5.0, "at 9° from [011]": 22, "at 23° from [01−1]": 24}, "electron_density_of_states_mass_mₑ": 8.0, "effective_density_of_conduction_states_at_300_K_per_cm3": 5.7e+20, "conduction_bottom_at": "Γ", "distance_to_the_next_conduction_band_eV": 0.03, "hole_mass_mₑ": 13, "hole_masses_by_direction_mₑ": {"at 18° from the normal to the ac plane": 7.3, "at 18° from a": 11, "at 3° from the normal to the ab plane": "over 50"}, "hole_density_of_states_mass_mₑ": 10, "effective_density_of_valence_states_at_300_K_per_cm3": 8e+20, "valence_top_at": "Γ", "distance_to_the_next_valence_band_eV": 0.0}, "ground_state": {"method": "r²SCAN+rVV10", "program": "dft", "energy_above_hull_meV_per_atom": 356, "magnetic_order": "none"}, "notes_on_the_results": {"notes": ["Holes, whose edge lies at Γ: 7.26 mₑ at 18° from the normal to the ac plane, 10.9 at 18° from a and 100 at 3° from the normal to the ab plane, with a harmonic mean of 12.6. Their density-of-states mass, with all bands and valleys, is 10.0 mₑ. At the edge's own wavevector, the next band lies 0.28 eV lower. Among the states within 0.1 eV of the edge, that vertical distance falls to zero."], "on_the_method": {"known_error": "We have no test on crystals of molecules or on bands as narrow as its electrons' and holes', whose masses depend strongly on the functional, and whose real carriers often hop as small polarons."}}, "run_times": {"this_property": ["r²SCAN+rVV10 single point with band energies, 6 runs (60 atoms, 18 k-points): from 14 s (bands at 34 k-points) to 1.7 min (bands at 289 k-points) on 16 vCPUs (Intel Xeon), summing to 5.4 min.", "BoltzTraP2, band interpolation and Boltzmann transport (60 atoms, 5 bands, 346 irreducible k-points): 3 s on 4 vCPUs (AMD EPYC).", "Together these used 86 vCPU-minutes."]}}